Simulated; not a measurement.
{"formula": "RbLaSiS4", "space_group": "Pnma", "property": "lattice thermal conductivity", "of": {"temperature_K": 300}, "method": {"name": "harmonic phonons by finite displacements in r²SCAN+rVV10", "program": "Our DFT code for the forces and phonopy 4.13 for the interpolation, with our own scripts for the force constants and sums", "known_error": "In our tests of r²SCAN, 11 of 136 crystals with a measured structure had an imaginary mode, and in 7 crystals whose lowest mode was at 20i to 73i cm⁻¹, VASP's lay within 9 cm⁻¹ of it."}, "notes": ["The remaining notes are on the crystal's structure and ground state.", "The gap in r²SCAN+rVV10 is typically 20 to 30% too narrow, by our tests."], "caution": "Some of these results are doubtful; see the notes after them.", "structure": {"cell": {"a": 17.106, "b": 6.624, "c": 6.523}, "sites": [["Rb", "4c", 0.216, 0.25, 0.0245], ["La", "4c", 0.4753, 0.25, 0.2117], ["Si", "4c", 0.4081, 0.25, 0.7154], ["S", "4c", 0.0292, 0.25, 0.8644], ["S", "4c", 0.3345, 0.25, 0.4583], ["S", "8d", 0.1112, 0.0021, 0.4097]], "relaxed_in": "r²SCAN+rVV10", "starting_structure": "a calculated one from the Materials Project"}, "values": {"conductivity_W_per_m_K": null}, "ground_state": {"method": "r²SCAN+rVV10", "program": "our DFT code", "energy_above_hull_meV_per_atom": 0, "magnetic_order": "none"}, "notes_on_the_results": {"notes": ["No conductivity was calculated, since the Boltzmann equation needs every phonon to be real.", "There are imaginary modes at 4 of the 8 wavevectors that were calculated. The lowest calculated mode is 41i cm⁻¹ at Γ. It has 68% of its kinetic energy on S and 29% on La, and moves the atoms mostly along b. S moves furthest. So the crystal would distort at 0 K, unless zero-point motion prevents it. Heat can make such a structure stable, which harmonic phonons can't show."]}, "run_times": {"this_property": ["Our DFT code, r²SCAN+rVV10 single point, 110 runs: from 16 s (28 atoms, 32 k-points) to 56 s (56 atoms, 16 k-points) on 16 vCPUs (AMD EPYC), summing to 66 min.", "Our DFT code, r²SCAN DFPT permittivity and Born charges with their ground state (28 atoms, 18 k-points, further k-points of its own for the field's response): 50 s on 16 vCPUs (AMD EPYC).", "phonopy, phonon spectrum and thermal properties from given force constants (28 atoms): 5 s on 4 vCPUs (AMD EPYC).", "phonopy, phonon density of states from given force constants (28 atoms): 2 s on 4 vCPUs (AMD EPYC).", "Together these used 18 vCPU-hours."]}}